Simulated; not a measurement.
{"formula": "TiTa8Nb2", "space_group": "C2/m", "property": "electric field gradients and quadrupole couplings", "method": {"name": "r²SCAN", "program": "dft", "known_error": "In our tests on 74 crystals, none a known magnet or with a U, 83 quadrupole couplings lay typically 10% from the measured ones, but small ones can be far off, and in four salts with nearly degenerate d orbitals Fe's Mössbauer splittings were mostly 1.6 to 3 times too large."}, "notes": ["The gradients are for atoms at rest. Vzz is the tensor's principal value of largest size. A coupling is the size of eQVzz/h, for the isotope's tabulated quadrupole moment Q (Stone, IAEA, INDC(NDS)-0833, 2021). A site's number counts its element's sites in the structure's order.", "Spin–orbit coupling is left out, which can move the gradients at and beside Ta. In our tests it moved some heavy elements' by next to nothing, and Bi's in Bi₂Se₃ by over half.", "The gradients are those of the magnetic state, whose order, uneven filling of the orbitals or slight distortion can give a site a gradient or an asymmetry that the structure's symmetry forbids. Where it makes a site's atoms differ, the largest is given. An NQR line leaves out the hyperfine field of that order, which would split it."], "caution": "Some of these results are doubtful; see the notes after them.", "structure": {"cell": {"a": 16.817, "b": 3.306, "c": 7.362, "beta": 105.19}, "sites": [["Ti", "2a", 0, 0, 0], ["Ta", "4i", 0.0907, 0, 0.4526], ["Ta", "4i", 0.1817, 0, 0.9052], ["Ta", "4i", 0.3631, 0, 0.8211], ["Ta", "4i", 0.4555, 0, 0.2745], ["Nb", "4i", 0.2729, 0, 0.3658]], "relaxed_in": "r²SCAN", "starting_structure": "a calculated one from the Alexandria database"}, "values": {"sites": {"Ti": {"Vzz_1e21_V_per_m2": 0.17, "asymmetry": 0.72, "isotope": "49Ti", "quadrupole_coupling_size_MHz": 0.991, "highest_NQR_line_MHz": 0.201}, "Ta1": {"Vzz_1e21_V_per_m2": 3.55, "asymmetry": 0.4, "isotope": "181Ta", "quadrupole_coupling_size_MHz": 272, "highest_NQR_line_MHz": 57.4}, "Ta2": {"Vzz_1e21_V_per_m2": 4.18, "asymmetry": 0.56, "isotope": "181Ta", "quadrupole_coupling_size_MHz": 321, "highest_NQR_line_MHz": 66.4}, "Ta3": {"Vzz_1e21_V_per_m2": 6.23, "asymmetry": 0.86, "isotope": "181Ta", "quadrupole_coupling_size_MHz": 477, "highest_NQR_line_MHz": 94.2}, "Ta4": {"Vzz_1e21_V_per_m2": 4.73, "asymmetry": 0.44, "isotope": "181Ta", "quadrupole_coupling_size_MHz": 363, "highest_NQR_line_MHz": 76.1}, "Nb": {"Vzz_1e21_V_per_m2": -2.32, "asymmetry": 0.41, "Vzz_axis": "at 87° to its shortest bond (to Nb)", "isotope": "93Nb", "quadrupole_coupling_size_MHz": 17.9, "highest_NQR_line_MHz": 2.95}}}, "ground_state": {"method": "r²SCAN", "program": "dft", "energy_above_hull_meV_per_atom": 29, "magnetic_order": "antiferromagnetic"}, "notes_on_the_results": {"notes": ["By Löwdin's projections, Nb's d orbitals hold 4.45 electrons, and dxy + dx²−y² − (dxz + dyz)/2 − dz² is +0.01, with z along the axis of Vzz. These counts move charge from anions to cations, so they compare only between sites with like neighbours, and to about 0.03 electron. A positive imbalance makes Vzz more positive, but uneven p orbitals, which aren't counted, often outweigh it.", "At Ti, Ta1, Ta2, Ta3 and Ta4, a coarser mesh of k-points may change the gradient by up to a quarter, or by 0.04 × 10²¹ V/m² where it is small.", "Where the asymmetry is near 1, Vzz's sign and axis say little.", "The remaining notes are on the crystal's structure and ground state.", "Only some starts reach its moments, and DFT often gives such a metal moments that the real one lacks, so this one's may not be real."]}, "run_times": {"this_property": ["r²SCAN single point with electric field gradients, 2 runs (22 atoms, spin-polarised): 1.7 min (240 k-points) and 5.6 min (528 k-points) on 16 vCPUs (AMD EPYC).", "r²SCAN single point (22 atoms, 280 k-points, spin-polarised): 3.5 min on 16 vCPUs (AMD EPYC).", "Together these used 2.9 vCPU-hours."]}}